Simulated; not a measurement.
{"formula": "CaMoO4", "space_group": "I4_1/a", "property": "core-level shift in X-ray photoemission", "of": {"line": "Mo 3d", "reference": "molybdenum, in space group 229"}, "method": {"name": "r²SCAN without spin–orbit coupling, with a core electron taken out of one atom in a supercell of 96 atoms, and the valence electrons relaxed (ΔSCF). Our own script subtracts the reference crystal's result", "program": "VASP 6.6.1, with our DFT code and pydefect 0.10.1 for a charged supercell's images", "known_error": "In our tests on 16 lines of oxides with a gap, 11 shifts were 0.4 to 1.5 eV above the measured ones, by 1.1 on average, and the others, which were Ti's and those of the narrow-gap Bi₂O₂Se, were up to 0.8 below them."}, "notes": ["The hole leaves the supercell charged. The screening part includes a correction of +0.51 eV for its periodic images, with the electrons' permittivity of 3.7 to 3.8 that our DFT code gives in r²SCAN.", "Counted from the valence band's top, as the known error's measurements of such crystals are too, a shift tells as much of that top as of the atom's charge. Counted from the Fermi level, as most spectra are, the line would lie higher by up to that top's real distance from the conduction band. The top is r²SCAN's, whose error differs between kinds of state, so a small shift between two crystals with unlike tops may be the functional's.", "A positive shift is a higher binding energy than the reference's. The initial-state part is from the level's depth in the ground state, and the screening part is positive where the hole is screened less well than in the reference. Satellites, vibrations and surfaces are left out.", "The level's depth is from the crystal's own cell, and the screening part from two runs of the supercell with the same settings, with the hole and without. There the hole's atom is a species of its own, and the others may have softer PAW files.", "The reference was calculated at its measured structure.", "The remaining notes are on the crystal's structure and ground state.", "In a wide-gap oxide of Ti, V, Nb, Ta, Mo or W, the gap in r²SCAN is typically 0 to 15% below the measured edge of absorption, by our tests."], "caution": "The crystal's structure or ground state is in some doubt; see the notes after the results.", "structure": {"origin_choice": 2, "cell": {"a": 5.226, "c": 11.383}, "sites": [["Ca", "4a", 0, 0.25, 0.125], ["Mo", "4b", 0, 0.25, 0.625], ["O", "16f", 0.1506, 0.0075, 0.7097]], "relaxed_in": "r²SCAN", "starting_structure": "a measured one from the Crystallography Open Database"}, "values": {"binding_energy_from_the_valence_band_top_eV": 229.8, "binding_energy_shift_eV": 1.9, "initial_state_part_eV": -0.12, "screening_part_eV": 2.01, "counted_from": "the valence band's top", "reference_counted_from": "the Fermi level"}, "ground_state": {"method": "r²SCAN", "program": "our DFT code", "energy_above_hull_meV_per_atom": 0, "magnetic_order": "none"}, "notes_on_the_results": {"notes": ["The remaining notes are on the crystal's structure and ground state.", "Learned potentials relaxed some other structures of this formula and put them higher, and DFT didn't calculate them, so one may still be lower."]}, "run_times": {"this_property": ["Our DFT code, r²SCAN DFPT permittivity and Born charges with their ground state (12 atoms, 75 k-points): 45 s on 16 vCPUs (Intel Xeon).", "pydefect, image-charge correction: 2 s on 4 vCPUs (AMD EPYC).", "Its runs, timed or not, include those on its reference."]}}